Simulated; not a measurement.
{"formula": "Pt3Cu", "space_group": "Pm-3m", "property": "Bader charges", "method": {"name": "r²SCAN, with Bader's analysis of the density", "program": "our DFT code", "known_error": "In our tests on over 100 crystals, our DFT code's and VASP's mean charges of an element differed by 0.01 e in the median, and by about 0.3 e at most, in perchlorates, where our DFT code's match a calculation with all the electrons."}, "notes": ["A Bader charge is not an oxidation state: in a salt it's usually smaller, and in an alloy it also counts how the atoms share the space.", "Our own script averages the atoms' charges, and gives any maximum of the density on a bond between two like atoms of a non-metal or metalloid to those atoms.", "Electrons between the atoms, as in an electride, count as an atom's unless the density has a maximum there.", "The values leave out spin–orbit coupling."], "values": {"mean_charges_e": {"Pt": -0.17, "Cu": 0.51}, "mean_basin_volumes_Å3": {"Pt": 15.9, "Cu": 9.8}}, "structure": {"cell": {"a": 3.864}, "sites": [["Pt", "3c", 0, 0.5, 0.5], ["Cu", "1a", 0, 0, 0]], "relaxed_in": "r²SCAN", "starting_structure": "a calculated one from the Open Quantum Materials Database"}, "ground_state": {"method": "r²SCAN", "program": "our DFT code", "energy_above_hull_meV_per_atom": 0, "magnetic_order": "none"}, "run_times": {"this_property": ["Our DFT code, r²SCAN single point with Bader charges (4 atoms, 3,456 k-points): 22 s on 4 vCPUs (Intel Xeon)."]}}